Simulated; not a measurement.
{"formula": "YPt4Zn", "space_group": "F-43m", "property": "electric field gradients and quadrupole couplings", "method": {"name": "r²SCAN", "program": "dft", "known_error": "These runs use's own PAW data, which differ from the ground state's."}, "notes": ["The gradients are for atoms at rest. Vzz is the tensor's principal value of largest size.", "Spin–orbit coupling is left out, which can move the gradients at and beside Pt. In our tests it moved some heavy elements' by next to nothing, and Bi's in Bi₂Se₃ by over half.", "We haven't compared a gradient at Pt with measurement, so the known error doesn't cover it."], "structure": {"cell": {"a": 7.502}, "sites": [["Y", "4a", 0, 0, 0], ["Pt", "16e", 0.6243, 0.6243, 0.6243], ["Zn", "4c", 0.25, 0.25, 0.25]], "relaxed_in": "r²SCAN", "starting_structure": "a calculated one from the Alexandria database"}, "values": {"sites": {"Y": {"Vzz_1e21_V_per_m2": 0.0}, "Pt": {"Vzz_1e21_V_per_m2": -27.4, "asymmetry": 0.0, "Vzz_axis": "along ⟨111⟩"}, "Zn": {"Vzz_1e21_V_per_m2": 0.0}}}, "ground_state": {"method": "r²SCAN", "program": "dft", "energy_above_hull_meV_per_atom": 101, "magnetic_order": "none"}, "notes_on_the_results": {"notes": ["Among the atoms of Pt, Vzz lies along 4 different directions.", "By Löwdin's projections in the DFT code, Pt's d orbitals hold 9.03 electrons, and dxy + dx²−y² − (dxz + dyz)/2 − dz² is +0.17, with z along the axis of Vzz. These counts move charge from anions to cations, so they compare only between sites with like neighbours, and to about 0.03 electron. A positive imbalance makes Vzz more positive, but uneven p orbitals, which aren't counted, often outweigh it.", "The gradient at Pt is what is left of large parts that cancel."]}, "run_times": {"this_property": ["r²SCAN single point with electric field gradients (6 atoms, 16×16×16 k-mesh): 65 s on 4 vCPUs (Intel Xeon).", "r²SCAN single point with electric field gradients on a coarser k-mesh as a check (6 atoms, 12×12×12 k-mesh): 21 s on 4 vCPUs (Intel Xeon).", "r²SCAN single point (6 atoms, 1,024 k-points): 12 s on 4 vCPUs (Intel Xeon).", "Together these used 6.5 vCPU-minutes."]}}